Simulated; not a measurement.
{"material": "amorphous B₀.₇Y₀.₃O₁.₅ on GaN", "family": "amorphous insulators on GaN and silicon carbide", "design": {"channel": "GaN", "host": "B", "guest": "Y", "share": 0.3, "nitrogen": 0}, "what": "one cell of amorphous B₀.₇Y₀.₃O₁.₅", "formula": "Y15B35O75", "method": "Quenched from the melt with the learned potential PET-MAD, which also gave the vibrations, and relaxed with its cell in r²SCAN (our DFT code). The gap with vibrations is from one snapshot, so its difference from the gap at rest is noisy. A gap is at Γ. It passes over one filled level for every 20 anions, and up to as many empty ones that are spread over fewer than ten atoms. The optical permittivity is from r²SCAN in VASP.", "check_against_measurements": {"summary": "Barriers for holes were compared with 18 photoemission values from three groups, mostly of simple oxides on GaN. A change of insulator within one group's values was 0.63 eV off, against 1.03 eV for predicting no change, but among the metal oxides alone it was hardly better than predicting no change. Barriers for electrons failed the same check (1.6 eV off, no better than no change), and oxynitrides, the interface's own dipole and the other properties are unchecked.", "properties": {"barrier for holes": {"bar": "missed, with an error in a change of 0.63 eV, where 0.5 was allowed and predicting no change gives 1.03", "least_change_taken_as_resolved": "0.65 eV"}}, "failed": {"barrier for electrons": "an error in a change of 1.63 eV, against a bar of 0.50 and 1.60 for predicting no change"}}, "known_limit": "Against 12 measured cases on GaN and SiC, ten of this method's conduction edges were within about 0.8 eV, as often high as low. MgO's was about 3 eV too low, and that of an oxide of Al and Ti 1.5 eV too high. So a change in the barrier for electrons between insulators was no better than predicting none.", "caveats": ["By our own rule, a cell is partly crystallised if its cations' strongest Bragg peak is over half a perfect crystal's. Glassy ones have 0.15 to 0.4 of it, and some lie between.", "The hybrid's gaps of these glasses can miss those of real films by about 2 eV either way. Silica's is 9.9 eV against a measured 8.9 (Afanas'ev and Stesmans, 2000), and MgO's barriers on GaN are 2.3 eV for holes and 0.1 for electrons, against a measured 1.2 and 2.8 (Supardan and colleagues, 2019)."], "quench_ps": 14.7, "partly_crystallised": false, "density_g_cm3": 3.209, "optical_permittivity_zz": 2.78, "gap_ev": {"r2scan": 5.268, "hse06": 6.406, "dielectric_dependent_pbe0": 8.234, "dielectric_dependent_pbe0_with_vibrations": 7.937}, "cations": {"B": {"anions_around": 3.057, "median_bond_angstrom": 1.377}, "Y": {"anions_around": 7.2, "median_bond_angstrom": 2.328}}, "largest_force_left_ev_angstrom": 0.032, "structure_from_learned_potential": {"lattice_angstrom": [[11.534, 0.0, 0.0], [0.0, 11.534, 0.0], [0.0, 0.0, 11.534]], "sites_fractional": [["Y", 0.5217, 0.68, 0.6389], ["O", 0.0984, 0.0995, 0.2077], ["O", 0.6149, 0.2061, 0.6182], ["O", 0.4974, 0.5872, 0.4729], ["O", 0.1871, 0.4354, 0.0814], ["O", 0.5383, 0.3497, 0.8335], ["O", 0.9451, 0.938, 0.168], ["Y", 0.6835, 0.0628, 0.7594], ["O", 0.5276, 0.7934, 0.326], ["O", 0.1113, 0.6238, 0.3978], ["O", 0.8691, 0.199, 0.5188], ["O", 0.2436, 0.8751, 0.6893], ["O", 0.93, 0.8021, 0.6988], ["O", 0.0542, 0.1731, 0.4319], ["B", 0.9072, 0.886, 0.0687], ["O", 0.757, 0.5717, 0.9384], ["B", 0.9027, 0.2899, 0.0417], ["B", 0.1518, 0.249, 0.4141], ["Y", 0.7204, 0.2895, 0.1858], ["Y", 0.6363, 0.9523, 0.3867], ["O", 0.7734, 0.4789, 0.2586], ["B", 0.0304, 0.743, 0.1202], ["Y", 0.0013, 0.0862, 0.0175], ["B", 0.4362, 0.864, 0.2959], ["B", 0.9518, 0.6901, 0.6505], ["Y", 0.6265, 0.625, 0.3298], ["B", 0.9842, 0.1927, 0.5299], ["O", 0.4557, 0.9794, 0.301], ["O", 0.2163, 0.9731, 0.4416], ["B", 0.767, 0.7002, 0.5487], ["B", 0.1262, 0.5192, 0.0209], ["B", 0.5876, 0.1165, 0.5458], ["O", 0.8265, 0.3828, 0.0414], ["O", 0.336, 0.9072, 0.8617], ["Y", 0.5941, 0.3675, 0.5192], ["Y", 0.0025, 0.9884, 0.3425], ["B", 0.8029, 0.1714, 0.4194], ["O", 0.1934, 0.6131, 0.9802], ["O", 0.0257, 0.395, 0.7015], ["O", 0.3319, 0.815, 0.2644], ["B", 0.255, 0.0402, 0.5186], ["O", 0.9136, 0.4431, 0.4096], ["B", 0.2991, 0.4393, 0.1242], ["O", 0.3586, 0.2411, 0.8209], ["Y", 0.3614, 0.5805, 0.895], ["O", 0.3587, 0.7254, 0.5275], ["B", 0.9425, 0.9036, 0.6401], ["O", 0.5347, 0.3212, 0.1397], ["O", 0.2892, 0.1041, 0.6001], ["O", 0.3777, 0.7266, 0.7655], ["B", 0.4256, 0.4238, 0.2902], ["B", 0.8067, 0.4662, 0.3762], ["O", 0.1599, 0.348, 0.469], ["B", 0.7844, 0.5615, 0.7039], ["B", 0.3178, 0.8294, 0.7657], ["O", 0.6277, 0.1089, 0.1903], ["O", 0.6814, 0.9117, 0.1848], ["O", 0.2328, 0.2031, 0.3333], ["O", 0.0065, 0.9187, 0.5424], ["B", 0.6463, 0.0132, 0.1249], ["O", 0.2969, 0.1287, 0.1583], ["O", 0.0368, 0.0514, 0.8195], ["B", 0.635, 0.8983, 0.9471], ["B", 0.2272, 0.7075, 0.0649], ["O", 0.3209, 0.4013, 0.2348], ["O", 0.132, 0.7857, 0.08], ["O", 0.5343, 0.1437, 0.8373], ["O", 0.2027, 0.0806, 0.9788], ["B", 0.5137, 0.4414, 0.1158], ["B", 0.2813, 0.0564, 0.0599], ["O", 0.2627, 0.6479, 0.1674], ["O", 0.5026, 0.5003, 0.234], ["O", 0.0116, 0.5211, 0.0004], ["O", 0.0191, 0.6635, 0.2116], ["O", 0.69, 0.7573, 0.4801], ["Y", 0.0476, 0.4948, 0.5219], ["O", 0.3959, 0.4635, 0.0551], ["O", 0.3502, 0.9594, 0.0581], ["B", 0.2749, 0.3253, 0.7992], ["O", 0.6269, 0.8954, 0.8331], ["B", 0.0684, 0.6981, 0.3199], ["O", 0.734, 0.2569, 0.3759], ["O", 0.8743, 0.9469, 0.9782], ["Y", 0.9048, 0.4324, 0.8538], ["O", 0.519, 0.4821, 0.6708], ["O", 0.7201, 0.7089, 0.1839], ["O", 0.1744, 0.2641, 0.7662], ["Y", 0.1627, 0.7892, 0.5224], ["O", 0.0405, 0.1999, 0.6336], ["B", 0.5514, 0.4531, 0.7799], ["O", 0.564, 0.5519, 0.8576], ["O", 0.8979, 0.5939, 0.7242], ["B", 0.4811, 0.2429, 0.8293], ["O", 0.3429, 0.6233, 0.3466], ["O", 0.6065, 0.5015, 0.0565], ["B", 0.6809, 0.8036, 0.128], ["O", 0.8115, 0.0596, 0.3783], ["O", 0.6312, 0.0048, 0.0084], ["O", 0.2854, 0.4388, 0.8074], ["O", 0.7484, 0.4551, 0.7327], ["O", 0.6425, 0.7984, 0.0162], ["O", 0.0688, 0.6607, 0.6268], ["O", 0.7148, 0.4947, 0.4499], ["O", 0.3287, 0.7601, 0.0047], ["B", 0.9249, 0.0659, 0.7798], ["B", 0.0781, 0.2921, 0.6992], ["O", 0.8822, 0.6844, 0.535], ["B", 0.3391, 0.8748, 0.9763], ["B", 0.3126, 0.6979, 0.2602], ["O", 0.6194, 0.0047, 0.5754], ["B", 0.6461, 0.5418, 0.9523], ["O", 0.8787, 0.2021, 0.1189], ["O", 0.5437, 0.1344, 0.4372], ["O", 0.0756, 0.813, 0.3422], ["Y", 0.4566, 0.1756, 0.2729], ["O", 0.9269, 0.7623, 0.0625], ["O", 0.9869, 0.2806, 0.9612], ["Y", 0.2209, 0.0645, 0.7823], ["Y", 0.8488, 0.5751, 0.1066], ["B", 0.3973, 0.648, 0.4486], ["O", 0.7144, 0.6454, 0.6478], ["O", 0.8813, 0.9981, 0.6888], ["B", 0.2006, 0.1436, 0.2334], ["O", 0.847, 0.1393, 0.8275], ["O", 0.4611, 0.3541, 0.3775]]}, "structure_after_r2scan": {"lattice_angstrom": [[11.543, 0.107, -0.526], [0.107, 11.445, -0.134], [-0.526, -0.134, 11.434]], "sites_fractional": [["Y", 0.5305, 0.6911, 0.6797], ["O", 0.1058, 0.0952, 0.2107], ["O", 0.6358, 0.2028, 0.6313], ["O", 0.526, 0.6247, 0.4898], ["O", 0.1773, 0.439, 0.0895], ["O", 0.5348, 0.3464, 0.8262], ["O", 0.9406, 0.944, 0.1536], ["Y", 0.6859, 0.0443, 0.7722], ["O", 0.5356, 0.7966, 0.3142], ["O", 0.1121, 0.6184, 0.4038], ["O", 0.8631, 0.1975, 0.502], ["O", 0.2395, 0.8836, 0.7015], ["O", 0.9438, 0.8047, 0.7003], ["O", 0.0503, 0.174, 0.4333], ["B", 0.8948, 0.8873, 0.0539], ["O", 0.73, 0.5685, 0.935], ["B", 0.9023, 0.2869, 0.0301], ["B", 0.1484, 0.2493, 0.4292], ["Y", 0.7126, 0.2906, 0.1473], ["Y", 0.6592, 0.9434, 0.3864], ["O", 0.7748, 0.4757, 0.2491], ["B", 0.016, 0.7434, 0.1204], ["Y", 0.002, 0.0816, 0.0152], ["B", 0.4439, 0.8739, 0.2986], ["B", 0.9702, 0.6882, 0.6632], ["Y", 0.6327, 0.6253, 0.3309], ["B", 0.9783, 0.1922, 0.5249], ["O", 0.4699, 0.9888, 0.3116], ["O", 0.215, 0.9709, 0.4517], ["B", 0.7917, 0.7051, 0.5368], ["B", 0.1138, 0.5226, 0.0265], ["B", 0.6184, 0.1159, 0.5489], ["O", 0.823, 0.3806, 0.0217], ["O", 0.3436, 0.9145, 0.88], ["Y", 0.617, 0.3777, 0.5474], ["Y", 0.0108, 0.9868, 0.336], ["B", 0.8087, 0.1653, 0.3895], ["O", 0.1773, 0.6158, 0.9882], ["O", 0.0177, 0.3943, 0.7027], ["O", 0.3334, 0.8312, 0.2754], ["B", 0.2569, 0.0395, 0.5318], ["O", 0.9185, 0.428, 0.4078], ["B", 0.2925, 0.4434, 0.1324], ["O", 0.3605, 0.2369, 0.8313], ["Y", 0.3357, 0.5895, 0.9001], ["O", 0.3707, 0.737, 0.5509], ["B", 0.9486, 0.9036, 0.6367], ["O", 0.5201, 0.3193, 0.1402], ["O", 0.2915, 0.106, 0.6159], ["O", 0.3712, 0.7302, 0.7826], ["B", 0.4343, 0.4273, 0.2989], ["B", 0.8094, 0.4518, 0.3679], ["O", 0.1593, 0.3431, 0.4974], ["B", 0.7945, 0.5758, 0.6906], ["B", 0.3168, 0.8364, 0.7814], ["O", 0.6179, 0.1062, 0.1437], ["O", 0.6664, 0.9046, 0.1627], ["O", 0.2277, 0.2114, 0.3506], ["O", 0.01, 0.9148, 0.5425], ["B", 0.6357, 0.002, 0.0925], ["O", 0.3001, 0.1383, 0.1787], ["O", 0.037, 0.0498, 0.82], ["B", 0.609, 0.8646, 0.9223], ["B", 0.2123, 0.7152, 0.0739], ["O", 0.3235, 0.4077, 0.2443], ["O", 0.1134, 0.7899, 0.0847], ["O", 0.5412, 0.1397, 0.8344], ["O", 0.2038, 0.0854, 0.9899], ["B", 0.5016, 0.4405, 0.119], ["B", 0.2833, 0.0637, 0.0787], ["O", 0.2572, 0.6599, 0.1792], ["O", 0.5033, 0.502, 0.2382], ["O", 0.9986, 0.5237, 0.9989], ["O", 0.0145, 0.6597, 0.2086], ["O", 0.7363, 0.7672, 0.4503], ["Y", 0.0494, 0.4961, 0.5279], ["O", 0.3807, 0.4684, 0.0605], ["O", 0.3536, 0.965, 0.0799], ["B", 0.2773, 0.3233, 0.8022], ["O", 0.6032, 0.8489, 0.8053], ["B", 0.0707, 0.6922, 0.3205], ["O", 0.7518, 0.2484, 0.3258], ["O", 0.8621, 0.9441, 0.9571], ["Y", 0.9007, 0.4289, 0.8463], ["O", 0.5053, 0.4842, 0.6677], ["O", 0.7055, 0.6998, 0.1733], ["O", 0.172, 0.2661, 0.7757], ["Y", 0.1663, 0.7848, 0.5327], ["O", 0.0335, 0.196, 0.6361], ["B", 0.5193, 0.4528, 0.7797], ["O", 0.531, 0.5515, 0.8613], ["O", 0.906, 0.601, 0.7365], ["B", 0.4826, 0.2378, 0.8293], ["O", 0.3539, 0.642, 0.362], ["O", 0.5955, 0.4877, 0.0563], ["B", 0.6577, 0.7911, 0.1148], ["O", 0.8211, 0.0483, 0.3595], ["O", 0.6248, 0.9772, 0.9719], ["O", 0.2922, 0.4373, 0.7995], ["O", 0.7514, 0.4683, 0.7017], ["O", 0.602, 0.7759, 0.0025], ["O", 0.0875, 0.657, 0.65], ["O", 0.7214, 0.4804, 0.4406], ["O", 0.306, 0.769, 0.0127], ["B", 0.9248, 0.0674, 0.7713], ["B", 0.0729, 0.2913, 0.7016], ["O", 0.9047, 0.6674, 0.5395], ["B", 0.3346, 0.8815, 0.9938], ["B", 0.3153, 0.7131, 0.2726], ["O", 0.6331, 0.9992, 0.5775], ["B", 0.6238, 0.5372, 0.955], ["O", 0.8761, 0.198, 0.1004], ["O", 0.5961, 0.1408, 0.4326], ["O", 0.0819, 0.8082, 0.3425], ["Y", 0.4841, 0.1793, 0.274], ["O", 0.9079, 0.7617, 0.06], ["O", 0.9903, 0.2803, 0.9605], ["Y", 0.2187, 0.0684, 0.7928], ["Y", 0.8401, 0.5712, 0.1041], ["B", 0.4164, 0.6702, 0.4665], ["O", 0.729, 0.6657, 0.6307], ["O", 0.8805, 0.9976, 0.6769], ["B", 0.2039, 0.1487, 0.2477], ["O", 0.8475, 0.1404, 0.8195], ["O", 0.4795, 0.3611, 0.388]]}, "run_times": ["r²SCAN and HSE06 on the channel's crystal in our DFT code (4 atoms): 11 s on 16 vCPUs (Intel Xeon).", "melt, quench and vibrations of the glass with PET-MAD, 6 runs (125 atoms): 1,434 to 1,742 s each on 4 vCPUs (Intel Xeon).", "r²SCAN relaxation of the glass in our DFT code, 6 runs (125 atoms): 213 to 490 s each on 16 vCPUs (AMD EPYC, Intel Xeon).", "levels of the glass in our DFT code, once with HSE06 and twice with dielectric-dependent PBE0, 6 runs (125 atoms): 249 to 910 s each on 16 vCPUs (AMD EPYC, Intel Xeon).", "melt and quench of the insulator on the channel with PET-MAD, 10 runs (302 atoms): 720 to 1,773 s each on 16 vCPUs (AMD EPYC, Intel Xeon).", "r²SCAN relaxation of the stack in our DFT code, 10 runs (392 atoms): 512 to 1,611 s each on 16 vCPUs (AMD EPYC, Intel Xeon)."]}